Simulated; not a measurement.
{"material": "amorphous Si₀.₈Ca₀.₂O₁.₃₁N₀.₃₃ on GaN", "family": "amorphous insulators on GaN and silicon carbide", "design": {"channel": "GaN", "host": "Si", "guest": "Ca", "share": 0.2, "nitrogen": 0.2}, "what": "one periodic stack of amorphous Si₀.₈Ca₀.₂O₁.₃₁N₀.₃₃ and GaN(0001), with two interfaces", "formula": "Ca10Ga120H18N138O72Si40", "method": "Quenched from the melt with the learned potential PET-MAD, and partly relaxed in r²SCAN with the channel's inner planes held. The barriers use this stack's line-up, HSE06 edges for the channel, and dielectric-dependent PBE0 edges for the vibrating glass. The channel is two mirrored halves, whose backs are capped with hydrogen and face each other across a gap.", "check_against_measurements": {"summary": "Barriers for holes were compared with 18 photoemission values from three groups, mostly of simple oxides on GaN. A change of insulator within one group's values was 0.63 eV off, against 1.03 eV for predicting no change, but among the metal oxides alone it was hardly better than predicting no change. Barriers for electrons failed the same check (1.6 eV off, no better than no change), and oxynitrides, the interface's own dipole and the other properties are unchecked.", "properties": {"barrier for holes": {"bar": "missed, with an error in a change of 0.63 eV, where 0.5 was allowed and predicting no change gives 1.03", "least_change_taken_as_resolved": "0.65 eV"}}, "failed": {"barrier for electrons": "an error in a change of 1.63 eV, against a bar of 0.50 and 1.60 for predicting no change"}}, "known_limit": "Against 12 measured cases on GaN and SiC, ten of this method's conduction edges were within about 0.8 eV, as often high as low. MgO's was about 3 eV too low, and that of an oxide of Al and Ti 1.5 eV too high. So a change in the barrier for electrons between insulators was no better than predicting none.", "caveats": ["By our own rule, a cell is partly crystallised if its cations' strongest Bragg peak is over half a perfect crystal's. Glassy ones have 0.15 to 0.4 of it, and some lie between.", "The hybrid's gaps of these glasses can miss those of real films by about 2 eV either way. Silica's is 9.9 eV against a measured 8.9 (Afanas'ev and Stesmans, 2000), and MgO's barriers on GaN are 2.3 eV for holes and 0.1 for electrons, against a measured 1.2 and 2.8 (Supardan and colleagues, 2019)."], "against_photoemission": "This very pair wasn't compared. In the check's SiO₂ on GaN, the barrier for holes is within 0.1 eV of the median of 2 series of measurements (whose values span 1.2 eV). Nitrogen moves the valence edge, and this design may miss by another amount.", "quench_ps": 13.8, "partly_crystallised": false, "strongest_bragg_peak_of_the_cations": 0.142, "barriers_ev": {"electrons": null, "holes": null}, "r2scan_gap_at_one_k_point_ev": 0.195, "largest_force_left_ev_angstrom": 0.052, "structure_from_learned_potential": {"lattice_angstrom": [[9.567, 5.524, 0.0], [-9.567, 5.524, 0.0], [0.0, 0.0, 48.816]], "sites_fractional": [["Ga", 0.9999, 0.5069, 0.5767], ["Ga", 0.1675, 0.8358, 0.5766], ["Ga", 0.9993, 0.0022, 0.5714], ["Ga", 0.1704, 0.3321, 0.5764], ["Ga", 0.3397, 0.6719, 0.575], ["Ga", 0.3275, 0.1661, 0.5725], ["Ga", 0.5085, 0.5, 0.5722], ["Ga", 0.67, 0.8406, 0.5705], ["Ga", 0.5059, 0.0037, 0.5728], ["Ga", 0.6531, 0.3311, 0.579], ["Ga", 0.8337, 0.6697, 0.573], ["Ga", 0.8361, 0.1696, 0.5751], ["N", 0.1693, 0.6693, 0.5632], ["N", 0.3343, 0.9996, 0.5626], ["N", 0.1649, 0.1699, 0.5599], ["N", 0.3377, 0.502, 0.5634], ["N", 0.4979, 0.8353, 0.5597], ["N", 0.4941, 0.3259, 0.56], ["N", 0.6703, 0.6724, 0.56], ["N", 0.8367, 0.0081, 0.5587], ["N", 0.671, 0.1726, 0.5624], ["N", 0.8278, 0.496, 0.5636], ["N", 0.0026, 0.8341, 0.561], ["N", 0.0053, 0.3411, 0.5643], ["Ga", 0.1669, 0.6671, 0.5223], ["Ga", 0.333, 0.9993, 0.5217], ["Ga", 0.1666, 0.1678, 0.5206], ["Ga", 0.3336, 0.5, 0.5221], ["Ga", 0.4992, 0.8334, 0.5205], ["Ga", 0.5001, 0.3317, 0.5209], ["Ga", 0.6675, 0.6675, 0.5204], ["Ga", 0.8339, 0.0018, 0.5201], ["Ga", 0.668, 0.1682, 0.5221], ["Ga", 0.8318, 0.4979, 0.5225], ["Ga", 0.0007, 0.8332, 0.5211], ["Ga", 0.0008, 0.3344, 0.5226], ["N", 0.0, 0.5, 0.5085], ["N", 0.1667, 0.8333, 0.5085], ["N", 0.0, 0.0, 0.5085], ["N", 0.1667, 0.3333, 0.5085], ["N", 0.3333, 0.6667, 0.5085], ["N", 0.3333, 0.1667, 0.5085], ["N", 0.5, 0.5, 0.5085], ["N", 0.6667, 0.8333, 0.5085], ["N", 0.5, 0.0, 0.5085], ["N", 0.6667, 0.3333, 0.5085], ["N", 0.8333, 0.6667, 0.5085], ["N", 0.8333, 0.1667, 0.5085], ["Ga", 0.0, 0.5, 0.4684], ["Ga", 0.1667, 0.8333, 0.4684], ["Ga", 0.0, 0.0, 0.4684], ["Ga", 0.1667, 0.3333, 0.4684], ["Ga", 0.3333, 0.6667, 0.4684], ["Ga", 0.3333, 0.1667, 0.4684], ["Ga", 0.5, 0.5, 0.4684], ["Ga", 0.6667, 0.8333, 0.4684], ["Ga", 0.5, 0.0, 0.4684], ["Ga", 0.6667, 0.3333, 0.4684], ["Ga", 0.8333, 0.6667, 0.4684], ["Ga", 0.8333, 0.1667, 0.4684], ["N", 0.1667, 0.6667, 0.4552], ["N", 0.3333, 1.0, 0.4552], ["N", 0.1667, 0.1667, 0.4552], ["N", 0.3333, 0.5, 0.4552], ["N", 0.5, 0.8333, 0.4552], ["N", 0.5, 0.3333, 0.4552], ["N", 0.6667, 0.6667, 0.4552], ["N", 0.8333, 1.0, 0.4552], ["N", 0.6667, 0.1667, 0.4552], ["N", 0.8333, 0.5, 0.4552], ["N", 0.0, 0.8333, 0.4552], ["N", 1.0, 0.3333, 0.4552], ["Ga", 0.1667, 0.6667, 0.4152], ["Ga", 0.3333, 1.0, 0.4152], ["Ga", 0.1667, 0.1667, 0.4152], ["Ga", 0.3333, 0.5, 0.4152], ["Ga", 0.5, 0.8333, 0.4152], ["Ga", 0.5, 0.3333, 0.4152], ["Ga", 0.6667, 0.6667, 0.4152], ["Ga", 0.8333, 1.0, 0.4152], ["Ga", 0.6667, 0.1667, 0.4152], ["Ga", 0.8333, 0.5, 0.4152], ["Ga", 0.0, 0.8333, 0.4152], ["Ga", 1.0, 0.3333, 0.4152], ["N", 0.0, 0.5, 0.402], ["N", 0.1667, 0.8333, 0.402], ["N", 0.0, 0.0, 0.402], ["N", 0.1667, 0.3333, 0.402], ["N", 0.3333, 0.6667, 0.402], ["N", 0.3333, 0.1667, 0.402], ["N", 0.5, 0.5, 0.402], ["N", 0.6667, 0.8333, 0.402], ["N", 0.5, 0.0, 0.402], ["N", 0.6667, 0.3333, 0.402], ["N", 0.8333, 0.6667, 0.402], ["N", 0.8333, 0.1667, 0.402], ["Ga", 0.0, 0.5, 0.362], ["Ga", 0.1667, 0.8333, 0.362], ["Ga", 0.0, 0.0, 0.362], ["Ga", 0.1667, 0.3333, 0.362], ["Ga", 0.3333, 0.6667, 0.362], ["Ga", 0.3333, 0.1667, 0.362], ["Ga", 0.5, 0.5, 0.362], ["Ga", 0.6667, 0.8333, 0.362], ["Ga", 0.5, 0.0, 0.362], ["Ga", 0.6667, 0.3333, 0.362], ["Ga", 0.8333, 0.6667, 0.362], ["Ga", 0.8333, 0.1667, 0.362], ["N", 0.1667, 0.6667, 0.3488], ["N", 0.3333, 1.0, 0.3488], ["N", 0.1667, 0.1667, 0.3488], ["N", 0.3333, 0.5, 0.3488], ["N", 0.5, 0.8333, 0.3488], ["N", 0.5, 0.3333, 0.3488], ["N", 0.6667, 0.6667, 0.3488], ["N", 0.8333, 1.0, 0.3488], ["N", 0.6667, 0.1667, 0.3488], ["N", 0.8333, 0.5, 0.3488], ["N", 0.0, 0.8333, 0.3488], ["N", 1.0, 0.3333, 0.3488], ["H", 0.3333, 1.0, 0.3279], ["H", 0.1667, 0.1667, 0.3279], ["H", 0.3333, 0.5, 0.3279], ["H", 0.5, 0.8333, 0.3279], ["H", 0.6667, 0.6667, 0.3279], ["H", 0.6667, 0.1667, 0.3279], ["H", 0.8333, 0.5, 0.3279], ["H", 0.0, 0.8333, 0.3279], ["H", 1.0, 0.3333, 0.3279], ["Ga", 0.0005, 0.5022, 0.0025], ["Ga", 0.1736, 0.8411, 0.9979], ["Ga", 0.9967, 0.9965, 0.9992], ["Ga", 0.1617, 0.3285, 0.9992], ["Ga", 0.3283, 0.6595, 0.9981], ["Ga", 0.3327, 0.1645, 0.0062], ["Ga", 0.5019, 0.5102, 0.9969], ["Ga", 0.6668, 0.8338, 0.0004], ["Ga", 0.4989, 0.995, 0.0031], ["Ga", 0.6684, 0.3331, 0.0056], ["Ga", 0.8338, 0.6655, 0.9964], ["Ga", 0.8354, 0.1669, 0.0019], ["N", 0.1691, 0.6728, 0.0126], ["N", 0.3363, 0.0022, 0.0153], ["N", 0.1655, 0.164, 0.0129], ["N", 0.3311, 0.493, 0.0127], ["N", 0.4953, 0.8236, 0.0138], ["N", 0.5008, 0.3376, 0.0103], ["N", 0.669, 0.6676, 0.0122], ["N", 0.8335, 0.9998, 0.0141], ["N", 0.6686, 0.1671, 0.0141], ["N", 0.8324, 0.5005, 0.0136], ["N", 0.0021, 0.8326, 0.0111], ["N", 0.9985, 0.333, 0.0146], ["Ga", 0.1688, 0.6688, 0.0528], ["Ga", 0.3328, 0.9982, 0.0547], ["Ga", 0.1643, 0.1665, 0.0536], ["Ga", 0.3332, 0.4995, 0.0525], ["Ga", 0.4992, 0.8301, 0.0534], ["Ga", 0.5002, 0.3359, 0.054], ["Ga", 0.6676, 0.6671, 0.0523], ["Ga", 0.8332, 0.9992, 0.0536], ["Ga", 0.6675, 0.1658, 0.0545], ["Ga", 0.8351, 0.5025, 0.0539], ["Ga", 0.0004, 0.8329, 0.0519], ["Ga", 0.0001, 0.3332, 0.0539], ["N", 0.0, 0.5, 0.0663], ["N", 0.1667, 0.8333, 0.0663], ["N", 0.0, 0.0, 0.0663], ["N", 0.1667, 0.3333, 0.0663], ["N", 0.3333, 0.6667, 0.0663], ["N", 0.3333, 0.1667, 0.0663], ["N", 0.5, 0.5, 0.0663], ["N", 0.6667, 0.8333, 0.0663], ["N", 0.5, 0.0, 0.0663], ["N", 0.6667, 0.3333, 0.0663], ["N", 0.8333, 0.6667, 0.0663], ["N", 0.8333, 0.1667, 0.0663], ["Ga", 0.0, 0.5, 0.1064], ["Ga", 0.1667, 0.8333, 0.1064], ["Ga", 0.0, 0.0, 0.1064], ["Ga", 0.1667, 0.3333, 0.1064], ["Ga", 0.3333, 0.6667, 0.1064], ["Ga", 0.3333, 0.1667, 0.1064], ["Ga", 0.5, 0.5, 0.1064], ["Ga", 0.6667, 0.8333, 0.1064], ["Ga", 0.5, 0.0, 0.1064], ["Ga", 0.6667, 0.3333, 0.1064], ["Ga", 0.8333, 0.6667, 0.1064], ["Ga", 0.8333, 0.1667, 0.1064], ["N", 0.1667, 0.6667, 0.1195], ["N", 0.3333, 1.0, 0.1195], ["N", 0.1667, 0.1667, 0.1195], ["N", 0.3333, 0.5, 0.1195], ["N", 0.5, 0.8333, 0.1195], ["N", 0.5, 0.3333, 0.1195], ["N", 0.6667, 0.6667, 0.1195], ["N", 0.8333, 1.0, 0.1195], ["N", 0.6667, 0.1667, 0.1195], ["N", 0.8333, 0.5, 0.1195], ["N", 0.0, 0.8333, 0.1195], ["N", 1.0, 0.3333, 0.1195], ["Ga", 0.1667, 0.6667, 0.1596], ["Ga", 0.3333, 1.0, 0.1596], ["Ga", 0.1667, 0.1667, 0.1596], ["Ga", 0.3333, 0.5, 0.1596], ["Ga", 0.5, 0.8333, 0.1596], ["Ga", 0.5, 0.3333, 0.1596], ["Ga", 0.6667, 0.6667, 0.1596], ["Ga", 0.8333, 1.0, 0.1596], ["Ga", 0.6667, 0.1667, 0.1596], ["Ga", 0.8333, 0.5, 0.1596], ["Ga", 0.0, 0.8333, 0.1596], ["Ga", 1.0, 0.3333, 0.1596], ["N", 0.0, 0.5, 0.1727], ["N", 0.1667, 0.8333, 0.1727], ["N", 0.0, 0.0, 0.1727], ["N", 0.1667, 0.3333, 0.1727], ["N", 0.3333, 0.6667, 0.1727], ["N", 0.3333, 0.1667, 0.1727], ["N", 0.5, 0.5, 0.1727], ["N", 0.6667, 0.8333, 0.1727], ["N", 0.5, 0.0, 0.1727], ["N", 0.6667, 0.3333, 0.1727], ["N", 0.8333, 0.6667, 0.1727], ["N", 0.8333, 0.1667, 0.1727], ["Ga", 0.0, 0.5, 0.2128], ["Ga", 0.1667, 0.8333, 0.2128], ["Ga", 0.0, 0.0, 0.2128], ["Ga", 0.1667, 0.3333, 0.2128], ["Ga", 0.3333, 0.6667, 0.2128], ["Ga", 0.3333, 0.1667, 0.2128], ["Ga", 0.5, 0.5, 0.2128], ["Ga", 0.6667, 0.8333, 0.2128], ["Ga", 0.5, 0.0, 0.2128], ["Ga", 0.6667, 0.3333, 0.2128], ["Ga", 0.8333, 0.6667, 0.2128], ["Ga", 0.8333, 0.1667, 0.2128], ["N", 0.1667, 0.6667, 0.2259], ["N", 0.3333, 1.0, 0.2259], ["N", 0.1667, 0.1667, 0.2259], ["N", 0.3333, 0.5, 0.2259], ["N", 0.5, 0.8333, 0.2259], ["N", 0.5, 0.3333, 0.2259], ["N", 0.6667, 0.6667, 0.2259], ["N", 0.8333, 1.0, 0.2259], ["N", 0.6667, 0.1667, 0.2259], ["N", 0.8333, 0.5, 0.2259], ["N", 0.0, 0.8333, 0.2259], ["N", 1.0, 0.3333, 0.2259], ["H", 0.3333, 1.0, 0.2468], ["H", 0.1667, 0.1667, 0.2468], ["H", 0.3333, 0.5, 0.2468], ["H", 0.5, 0.8333, 0.2468], ["H", 0.6667, 0.6667, 0.2468], ["H", 0.6667, 0.1667, 0.2468], ["H", 0.8333, 0.5, 0.2468], ["H", 0.0, 0.8333, 0.2468], ["H", 1.0, 0.3333, 0.2468], ["Si", 0.601, 0.9931, 0.6817], ["Si", 0.7312, 0.1555, 0.8627], ["O", 0.5117, 0.7245, 0.9211], ["O", 0.6914, 0.2288, 0.7192], ["Si", 0.2075, 0.4619, 0.8972], ["Si", 0.6765, 0.8003, 0.6593], ["O", 0.7375, 0.0137, 0.7001], ["O", 0.0618, 0.9849, 0.7671], ["O", 0.0574, 0.5283, 0.7282], ["Si", 0.9335, 0.834, 0.7574], ["O", 0.8846, 0.2421, 0.8771], ["O", 0.0021, 0.5469, 0.6153], ["O", 0.9951, 0.7424, 0.7426], ["O", 0.252, 0.7431, 0.8348], ["O", 0.0653, 0.2984, 0.7094], ["O", 0.1518, 0.0555, 0.6504], ["Si", 0.1267, 0.4674, 0.9518], ["Si", 0.8195, 0.9291, 0.7081], ["Si", 0.6813, 0.2674, 0.6883], ["O", 0.9744, 0.0059, 0.608], ["O", 0.0946, 0.2358, 0.6602], ["N", 0.6786, 0.8845, 0.6071], ["O", 0.7293, 0.2211, 0.8334], ["Si", 0.257, 0.3222, 0.7789], ["Si", 0.9921, 0.1856, 0.8844], ["O", 0.5129, 0.9837, 0.6131], ["Si", 0.3441, 0.7024, 0.8539], ["Si", 0.4127, 0.5873, 0.9409], ["O", 0.62, 0.1792, 0.881], ["O", 0.009, 0.4969, 0.9652], ["O", 0.3429, 0.8266, 0.9246], ["O", 0.8505, 0.6768, 0.6134], ["O", 0.4445, 0.8301, 0.8759], ["Si", 0.4788, 0.8434, 0.9076], ["Si", 0.202, 0.2147, 0.6364], ["O", 0.3312, 0.4718, 0.9169], ["O", 0.9883, 0.0222, 0.9623], ["O", 0.4773, 0.9686, 0.7017], ["N", 0.5764, 0.6152, 0.7382], ["O", 0.5459, 0.8482, 0.7445], ["N", 0.6495, 0.1389, 0.6621], ["Si", 0.832, 0.5405, 0.6748], ["Si", 0.6817, 0.5793, 0.6277], ["Si", 0.0999, 0.1894, 0.6923], ["Si", 0.5277, 0.8454, 0.6232], ["O", 0.3654, 0.4689, 0.7946], ["O", 0.1946, 0.5384, 0.6801], ["O", 0.6318, 0.7694, 0.7853], ["O", 0.2716, 0.1373, 0.6093], ["Ca", 0.6746, 0.4494, 0.8527], ["O", 0.9714, 0.6736, 0.6601], ["N", 0.144, 0.8387, 0.6163], ["Ca", 0.8679, 0.5024, 0.93], ["Si", 0.6374, 0.7783, 0.7523], ["O", 0.8548, 0.7441, 0.7857], ["O", 0.7075, 0.9989, 0.8596], ["Si", 0.6188, 0.1831, 0.8069], ["Si", 0.8373, 0.0026, 0.6201], ["O", 0.3602, 0.3233, 0.6508], ["O", 0.2331, 0.9171, 0.7922], ["O", 0.2396, 0.5814, 0.876], ["Si", 0.9778, 0.1505, 0.9494], ["O", 0.5139, 0.2343, 0.8231], ["O", 0.0919, 0.4614, 0.919], ["O", 0.253, 0.7704, 0.748], ["N", 0.8131, 0.8676, 0.7411], ["N", 0.6231, 0.0022, 0.9177], ["Si", 0.1427, 0.4689, 0.7098], ["Si", 0.0886, 0.6652, 0.7502], ["O", 0.514, 0.5518, 0.9592], ["O", 0.1069, 0.3038, 0.7748], ["O", 0.2628, 0.1232, 0.8524], ["O", 0.9609, 0.1316, 0.9165], ["Si", 0.0955, 0.0069, 0.8527], ["N", 0.81, 0.6052, 0.8972], ["O", 0.6258, 0.5835, 0.8176], ["Ca", 0.7397, 0.7245, 0.9287], ["N", 0.475, 0.4753, 0.6973], ["O", 0.2919, 0.5256, 0.7275], ["N", 0.5145, 0.9936, 0.9659], ["O", 0.4331, 0.0924, 0.9243], ["O", 0.3828, 0.0489, 0.6446], ["O", 0.7032, 0.2811, 0.9319], ["O", 0.8644, 0.6543, 0.8435], ["Si", 0.7312, 0.7387, 0.805], ["O", 0.0645, 0.9528, 0.821], ["O", 0.2586, 0.2189, 0.6978], ["Si", 0.6558, 0.9946, 0.9517], ["Si", 0.5977, 0.1508, 0.9146], ["Si", 0.4549, 0.5321, 0.8226], ["Ca", 0.9349, 0.3535, 0.7667], ["Si", 0.4119, 0.4793, 0.7303], ["O", 0.8186, 0.1317, 0.9617], ["O", 0.193, 0.327, 0.6144], ["O", 0.5307, 0.2727, 0.6847], ["N", 0.2915, 0.5965, 0.961], ["O", 0.5329, 0.026, 0.7965], ["N", 0.4418, 0.6586, 0.8359], ["N", 0.6008, 0.6574, 0.6402], ["Si", 0.4114, 0.3142, 0.6824], ["Si", 0.5456, 0.1211, 0.6344], ["O", 0.6088, 0.2493, 0.6137], ["N", 0.1034, 0.3072, 0.9618], ["N", 0.7143, 0.7725, 0.6913], ["O", 0.8228, 0.947, 0.6514], ["O", 0.8239, 0.6402, 0.9604], ["Si", 0.2328, 0.0018, 0.6305], ["Si", 0.8074, 0.9322, 0.8558], ["O", 0.3462, 0.3436, 0.7497], ["O", 0.7831, 0.8095, 0.8775], ["O", 0.2342, 0.9154, 0.963], ["O", 0.7132, 0.2751, 0.7819], ["Ca", 0.9553, 0.3415, 0.6471], ["Ca", 0.3666, 0.7553, 0.7132], ["Si", 0.6444, 0.6103, 0.7062], ["O", 0.7912, 0.8673, 0.826], ["O", 0.42, 0.3877, 0.8407], ["Ca", 0.5547, 0.0673, 0.7468], ["O", 0.71, 0.4994, 0.6517], ["N", 0.8421, 0.3986, 0.6787], ["O", 0.3859, 0.7045, 0.6129], ["O", 0.598, 0.4783, 0.6025], ["Ca", 0.368, 0.8074, 0.7931], ["O", 0.7695, 0.5744, 0.7026], ["O", 0.6749, 0.8647, 0.9626], ["Si", 0.8811, 0.7268, 0.8734], ["Si", 0.1655, 0.0139, 0.7931], ["Si", 0.3641, 0.2303, 0.8279], ["O", 0.1487, 0.3137, 0.8823], ["Ca", 0.3544, 0.5385, 0.6484], ["O", 0.0458, 0.8676, 0.8718], ["Ca", 0.0566, 0.7228, 0.817], ["Si", 0.0006, 0.687, 0.6272], ["N", 0.548, 0.8508, 0.6588], ["N", 0.979, 0.0638, 0.8615], ["Si", 0.3723, 0.9556, 0.945], ["N", 0.2684, 0.1924, 0.7982], ["O", 0.9842, 0.0329, 0.7011], ["O", 0.8574, 0.1598, 0.6139], ["O", 0.0362, 0.586, 0.7791]]}, "structure_after_r2scan": {"lattice_angstrom": [[9.567, 5.524, 0.0], [-9.567, 5.524, 0.0], [0.0, 0.0, 48.816]], "sites_fractional": [["Ga", 0.998, 0.5059, 0.5769], ["Ga", 0.1659, 0.8348, 0.5769], ["Ga", 0.9974, 1.0, 0.5718], ["Ga", 0.1681, 0.3298, 0.5771], ["Ga", 0.338, 0.6702, 0.5756], ["Ga", 0.3265, 0.1647, 0.5731], ["Ga", 0.5066, 0.4988, 0.5727], ["Ga", 0.6681, 0.8398, 0.571], ["Ga", 0.5043, 0.0022, 0.5738], ["Ga", 0.6506, 0.3289, 0.5791], ["Ga", 0.8314, 0.6681, 0.5734], ["Ga", 0.8349, 0.1681, 0.5754], ["N", 0.1682, 0.6684, 0.5633], ["N", 0.3332, 0.9985, 0.5627], ["N", 0.1633, 0.1681, 0.5602], ["N", 0.3356, 0.5002, 0.5636], ["N", 0.496, 0.8342, 0.5599], ["N", 0.4925, 0.3252, 0.5601], ["N", 0.6686, 0.6715, 0.5602], ["N", 0.8352, 0.0069, 0.5588], ["N", 0.6694, 0.1703, 0.5625], ["N", 0.8257, 0.4949, 0.5635], ["N", 0.0008, 0.8321, 0.561], ["N", 0.004, 0.3402, 0.5643], ["Ga", 0.1669, 0.6671, 0.5226], ["Ga", 0.3331, 0.9992, 0.5221], ["Ga", 0.1664, 0.1677, 0.521], ["Ga", 0.3332, 0.4998, 0.5224], ["Ga", 0.4989, 0.8335, 0.5208], ["Ga", 0.4999, 0.3315, 0.5211], ["Ga", 0.6675, 0.6676, 0.5208], ["Ga", 0.8339, 0.0017, 0.5203], ["Ga", 0.6677, 0.1677, 0.5224], ["Ga", 0.8315, 0.4978, 0.5227], ["Ga", 0.0004, 0.833, 0.5214], ["Ga", 0.0008, 0.3343, 0.5229], ["N", 0.0, 0.5, 0.5085], ["N", 0.1667, 0.8333, 0.5085], ["N", 0.0, 0.0, 0.5085], ["N", 0.1667, 0.3333, 0.5085], ["N", 0.3333, 0.6667, 0.5085], ["N", 0.3333, 0.1667, 0.5085], ["N", 0.5, 0.5, 0.5085], ["N", 0.6667, 0.8333, 0.5085], ["N", 0.5, 0.0, 0.5085], ["N", 0.6667, 0.3333, 0.5085], ["N", 0.8333, 0.6667, 0.5085], ["N", 0.8333, 0.1667, 0.5085], ["Ga", 0.0, 0.5, 0.4684], ["Ga", 0.1667, 0.8333, 0.4684], ["Ga", 0.0, 0.0, 0.4684], ["Ga", 0.1667, 0.3333, 0.4684], ["Ga", 0.3333, 0.6667, 0.4684], ["Ga", 0.3333, 0.1667, 0.4684], ["Ga", 0.5, 0.5, 0.4684], ["Ga", 0.6667, 0.8333, 0.4684], ["Ga", 0.5, 0.0, 0.4684], ["Ga", 0.6667, 0.3333, 0.4684], ["Ga", 0.8333, 0.6667, 0.4684], ["Ga", 0.8333, 0.1667, 0.4684], ["N", 0.1667, 0.6667, 0.4552], ["N", 0.3333, 1.0, 0.4552], ["N", 0.1667, 0.1667, 0.4552], ["N", 0.3333, 0.5, 0.4552], ["N", 0.5, 0.8333, 0.4552], ["N", 0.5, 0.3333, 0.4552], ["N", 0.6667, 0.6667, 0.4552], ["N", 0.8333, 1.0, 0.4552], ["N", 0.6667, 0.1667, 0.4552], ["N", 0.8333, 0.5, 0.4552], ["N", 0.0, 0.8333, 0.4552], ["N", 1.0, 0.3333, 0.4552], ["Ga", 0.1667, 0.6667, 0.4152], ["Ga", 0.3333, 1.0, 0.4152], ["Ga", 0.1667, 0.1667, 0.4152], ["Ga", 0.3333, 0.5, 0.4152], ["Ga", 0.5, 0.8333, 0.4152], ["Ga", 0.5, 0.3333, 0.4152], ["Ga", 0.6667, 0.6667, 0.4152], ["Ga", 0.8333, 1.0, 0.4152], ["Ga", 0.6667, 0.1667, 0.4152], ["Ga", 0.8333, 0.5, 0.4152], ["Ga", 0.0, 0.8333, 0.4152], ["Ga", 1.0, 0.3333, 0.4152], ["N", 0.0, 0.5, 0.402], ["N", 0.1667, 0.8333, 0.402], ["N", 0.0, 0.0, 0.402], ["N", 0.1667, 0.3333, 0.402], ["N", 0.3333, 0.6667, 0.402], ["N", 0.3333, 0.1667, 0.402], ["N", 0.5, 0.5, 0.402], ["N", 0.6667, 0.8333, 0.402], ["N", 0.5, 0.0, 0.402], ["N", 0.6667, 0.3333, 0.402], ["N", 0.8333, 0.6667, 0.402], ["N", 0.8333, 0.1667, 0.402], ["Ga", 0.0, 0.5, 0.362], ["Ga", 0.1667, 0.8333, 0.362], ["Ga", 0.0, 0.0, 0.362], ["Ga", 0.1667, 0.3333, 0.362], ["Ga", 0.3333, 0.6667, 0.362], ["Ga", 0.3333, 0.1667, 0.362], ["Ga", 0.5, 0.5, 0.362], ["Ga", 0.6667, 0.8333, 0.362], ["Ga", 0.5, 0.0, 0.362], ["Ga", 0.6667, 0.3333, 0.362], ["Ga", 0.8333, 0.6667, 0.362], ["Ga", 0.8333, 0.1667, 0.362], ["N", 0.1667, 0.6667, 0.3488], ["N", 0.3333, 1.0, 0.3488], ["N", 0.1667, 0.1667, 0.3488], ["N", 0.3333, 0.5, 0.3488], ["N", 0.5, 0.8333, 0.3488], ["N", 0.5, 0.3333, 0.3488], ["N", 0.6667, 0.6667, 0.3488], ["N", 0.8333, 1.0, 0.3488], ["N", 0.6667, 0.1667, 0.3488], ["N", 0.8333, 0.5, 0.3488], ["N", 0.0, 0.8333, 0.3488], ["N", 1.0, 0.3333, 0.3488], ["H", 0.3333, 1.0, 0.3279], ["H", 0.1667, 0.1667, 0.3279], ["H", 0.3333, 0.5, 0.3279], ["H", 0.5, 0.8333, 0.3279], ["H", 0.6667, 0.6667, 0.3279], ["H", 0.6667, 0.1667, 0.3279], ["H", 0.8333, 0.5, 0.3279], ["H", 0.0, 0.8333, 0.3279], ["H", 1.0, 0.3333, 0.3279], ["Ga", 0.0008, 0.502, 0.0022], ["Ga", 0.1745, 0.8418, 0.9977], ["Ga", 0.997, 0.9967, 0.999], ["Ga", 0.1627, 0.3287, 0.9991], ["Ga", 0.3283, 0.6594, 0.9978], ["Ga", 0.3328, 0.1636, 0.0054], ["Ga", 0.502, 0.5103, 0.9965], ["Ga", 0.667, 0.834, 0.0001], ["Ga", 0.4992, 0.995, 0.0028], ["Ga", 0.6697, 0.333, 0.0039], ["Ga", 0.8338, 0.665, 0.9958], ["Ga", 0.8364, 0.1671, 0.0014], ["N", 0.1695, 0.673, 0.0125], ["N", 0.337, 0.0023, 0.0154], ["N", 0.1663, 0.1641, 0.0129], ["N", 0.3318, 0.4933, 0.0127], ["N", 0.4955, 0.8235, 0.0138], ["N", 0.5015, 0.3373, 0.0101], ["N", 0.6692, 0.6676, 0.0121], ["N", 0.834, 0.0001, 0.0141], ["N", 0.6699, 0.1677, 0.0139], ["N", 0.8326, 0.5001, 0.0134], ["N", 0.0026, 0.8329, 0.0111], ["N", 0.999, 0.333, 0.0146], ["Ga", 0.1688, 0.669, 0.0525], ["Ga", 0.3329, 0.9984, 0.0545], ["Ga", 0.1645, 0.1665, 0.0534], ["Ga", 0.3332, 0.4995, 0.0523], ["Ga", 0.4991, 0.83, 0.0531], ["Ga", 0.5005, 0.336, 0.0534], ["Ga", 0.6676, 0.6672, 0.052], ["Ga", 0.8331, 0.9993, 0.0534], ["Ga", 0.6678, 0.1663, 0.054], ["Ga", 0.8347, 0.5021, 0.0534], ["Ga", 0.0003, 0.8328, 0.0517], ["Ga", 0.9999, 0.3332, 0.0537], ["N", 0.0, 0.5, 0.0663], ["N", 0.1667, 0.8333, 0.0663], ["N", 0.0, 0.0, 0.0663], ["N", 0.1667, 0.3333, 0.0663], ["N", 0.3333, 0.6667, 0.0663], ["N", 0.3333, 0.1667, 0.0663], ["N", 0.5, 0.5, 0.0663], ["N", 0.6667, 0.8333, 0.0663], ["N", 0.5, 0.0, 0.0663], ["N", 0.6667, 0.3333, 0.0663], ["N", 0.8333, 0.6667, 0.0663], ["N", 0.8333, 0.1667, 0.0663], ["Ga", 0.0, 0.5, 0.1064], ["Ga", 0.1667, 0.8333, 0.1064], ["Ga", 0.0, 0.0, 0.1064], ["Ga", 0.1667, 0.3333, 0.1064], ["Ga", 0.3333, 0.6667, 0.1064], ["Ga", 0.3333, 0.1667, 0.1064], ["Ga", 0.5, 0.5, 0.1064], ["Ga", 0.6667, 0.8333, 0.1064], ["Ga", 0.5, 0.0, 0.1064], ["Ga", 0.6667, 0.3333, 0.1064], ["Ga", 0.8333, 0.6667, 0.1064], ["Ga", 0.8333, 0.1667, 0.1064], ["N", 0.1667, 0.6667, 0.1195], ["N", 0.3333, 1.0, 0.1195], ["N", 0.1667, 0.1667, 0.1195], ["N", 0.3333, 0.5, 0.1195], ["N", 0.5, 0.8333, 0.1195], ["N", 0.5, 0.3333, 0.1195], ["N", 0.6667, 0.6667, 0.1195], ["N", 0.8333, 1.0, 0.1195], ["N", 0.6667, 0.1667, 0.1195], ["N", 0.8333, 0.5, 0.1195], ["N", 0.0, 0.8333, 0.1195], ["N", 1.0, 0.3333, 0.1195], ["Ga", 0.1667, 0.6667, 0.1596], ["Ga", 0.3333, 1.0, 0.1596], ["Ga", 0.1667, 0.1667, 0.1596], ["Ga", 0.3333, 0.5, 0.1596], ["Ga", 0.5, 0.8333, 0.1596], ["Ga", 0.5, 0.3333, 0.1596], ["Ga", 0.6667, 0.6667, 0.1596], ["Ga", 0.8333, 1.0, 0.1596], ["Ga", 0.6667, 0.1667, 0.1596], ["Ga", 0.8333, 0.5, 0.1596], ["Ga", 0.0, 0.8333, 0.1596], ["Ga", 1.0, 0.3333, 0.1596], ["N", 0.0, 0.5, 0.1727], ["N", 0.1667, 0.8333, 0.1727], ["N", 0.0, 0.0, 0.1727], ["N", 0.1667, 0.3333, 0.1727], ["N", 0.3333, 0.6667, 0.1727], ["N", 0.3333, 0.1667, 0.1727], ["N", 0.5, 0.5, 0.1727], ["N", 0.6667, 0.8333, 0.1727], ["N", 0.5, 0.0, 0.1727], ["N", 0.6667, 0.3333, 0.1727], ["N", 0.8333, 0.6667, 0.1727], ["N", 0.8333, 0.1667, 0.1727], ["Ga", 0.0, 0.5, 0.2128], ["Ga", 0.1667, 0.8333, 0.2128], ["Ga", 0.0, 0.0, 0.2128], ["Ga", 0.1667, 0.3333, 0.2128], ["Ga", 0.3333, 0.6667, 0.2128], ["Ga", 0.3333, 0.1667, 0.2128], ["Ga", 0.5, 0.5, 0.2128], ["Ga", 0.6667, 0.8333, 0.2128], ["Ga", 0.5, 0.0, 0.2128], ["Ga", 0.6667, 0.3333, 0.2128], ["Ga", 0.8333, 0.6667, 0.2128], ["Ga", 0.8333, 0.1667, 0.2128], ["N", 0.1667, 0.6667, 0.2259], ["N", 0.3333, 1.0, 0.2259], ["N", 0.1667, 0.1667, 0.2259], ["N", 0.3333, 0.5, 0.2259], ["N", 0.5, 0.8333, 0.2259], ["N", 0.5, 0.3333, 0.2259], ["N", 0.6667, 0.6667, 0.2259], ["N", 0.8333, 1.0, 0.2259], ["N", 0.6667, 0.1667, 0.2259], ["N", 0.8333, 0.5, 0.2259], ["N", 0.0, 0.8333, 0.2259], ["N", 1.0, 0.3333, 0.2259], ["H", 0.3333, 1.0, 0.2468], ["H", 0.1667, 0.1667, 0.2468], ["H", 0.3333, 0.5, 0.2468], ["H", 0.5, 0.8333, 0.2468], ["H", 0.6667, 0.6667, 0.2468], ["H", 0.6667, 0.1667, 0.2468], ["H", 0.8333, 0.5, 0.2468], ["H", 0.0, 0.8333, 0.2468], ["H", 1.0, 0.3333, 0.2468], ["Si", 0.5962, 0.9912, 0.6825], ["Si", 0.7325, 0.1521, 0.8628], ["O", 0.5112, 0.7234, 0.9211], ["O", 0.6851, 0.225, 0.7192], ["Si", 0.2051, 0.4614, 0.8969], ["Si", 0.676, 0.8, 0.6606], ["O", 0.733, 0.0113, 0.7006], ["O", 0.0578, 0.9798, 0.7679], ["O", 0.0505, 0.5239, 0.7299], ["Si", 0.9258, 0.8305, 0.7588], ["O", 0.8867, 0.2403, 0.8767], ["O", 0.9981, 0.5462, 0.6149], ["O", 0.9829, 0.7364, 0.7432], ["O", 0.261, 0.7324, 0.8332], ["O", 0.065, 0.2975, 0.7112], ["O", 0.1468, 0.0549, 0.6503], ["Si", 0.1259, 0.4655, 0.9516], ["Si", 0.8148, 0.9282, 0.7099], ["Si", 0.6783, 0.2663, 0.6887], ["O", 0.9679, 0.9979, 0.6081], ["O", 0.0924, 0.2356, 0.6619], ["N", 0.6751, 0.8832, 0.6074], ["O", 0.7301, 0.2134, 0.8331], ["Si", 0.2532, 0.32, 0.7812], ["Si", 0.9942, 0.1839, 0.884], ["O", 0.5067, 0.9785, 0.6137], ["Si", 0.3475, 0.697, 0.8549], ["Si", 0.4112, 0.5868, 0.9406], ["O", 0.6248, 0.181, 0.8814], ["O", 0.0085, 0.4953, 0.9652], ["O", 0.3438, 0.826, 0.9251], ["O", 0.8481, 0.6763, 0.6133], ["O", 0.4422, 0.8319, 0.876], ["Si", 0.4784, 0.8427, 0.9075], ["Si", 0.1981, 0.216, 0.6381], ["O", 0.3279, 0.4708, 0.9171], ["O", 0.9909, 0.0226, 0.9624], ["O", 0.4723, 0.9657, 0.7023], ["N", 0.5746, 0.6141, 0.7393], ["O", 0.5358, 0.8412, 0.746], ["N", 0.6452, 0.1361, 0.6622], ["Si", 0.8286, 0.5368, 0.6748], ["Si", 0.6802, 0.5782, 0.6282], ["Si", 0.0971, 0.1881, 0.6942], ["Si", 0.5247, 0.8417, 0.6241], ["O", 0.3567, 0.4652, 0.798], ["O", 0.1952, 0.5392, 0.6826], ["O", 0.6218, 0.7618, 0.787], ["O", 0.2714, 0.1358, 0.6094], ["Ca", 0.6704, 0.4445, 0.8536], ["O", 0.9685, 0.6719, 0.6602], ["N", 0.1405, 0.8377, 0.6164], ["Ca", 0.8699, 0.4983, 0.929], ["Si", 0.6308, 0.7752, 0.754], ["O", 0.8467, 0.7396, 0.7866], ["O", 0.707, 0.9945, 0.8611], ["Si", 0.6161, 0.1744, 0.8072], ["Si", 0.8341, 0.9997, 0.6205], ["O", 0.3563, 0.3236, 0.6519], ["O", 0.2302, 0.9138, 0.7936], ["O", 0.2326, 0.5862, 0.8776], ["Si", 0.9797, 0.15, 0.9491], ["O", 0.5095, 0.2198, 0.8237], ["O", 0.0877, 0.4555, 0.9192], ["O", 0.2423, 0.7702, 0.748], ["N", 0.8067, 0.8689, 0.7429], ["N", 0.6232, 0.0013, 0.9178], ["Si", 0.1401, 0.4678, 0.7122], ["Si", 0.079, 0.6631, 0.7512], ["O", 0.5115, 0.5497, 0.9591], ["O", 0.1033, 0.3012, 0.7766], ["O", 0.2602, 0.1105, 0.8532], ["O", 0.9644, 0.1338, 0.9165], ["Si", 0.0922, 0.9984, 0.8533], ["N", 0.8032, 0.5933, 0.8968], ["O", 0.6208, 0.5721, 0.8177], ["Ca", 0.7321, 0.71, 0.9269], ["N", 0.4686, 0.4738, 0.6986], ["O", 0.2892, 0.5262, 0.73], ["N", 0.516, 0.9956, 0.9658], ["O", 0.4341, 0.0921, 0.9238], ["O", 0.3773, 0.0454, 0.6453], ["O", 0.7022, 0.2785, 0.9332], ["O", 0.8605, 0.6481, 0.8435], ["Si", 0.7227, 0.73, 0.8062], ["O", 0.0581, 0.9457, 0.8217], ["O", 0.2553, 0.2142, 0.6988], ["Si", 0.6564, 0.9942, 0.9515], ["Si", 0.5996, 0.151, 0.9146], ["Si", 0.4523, 0.5205, 0.8254], ["Ca", 0.9349, 0.3552, 0.7701], ["Si", 0.4091, 0.4793, 0.7322], ["O", 0.8201, 0.1304, 0.9617], ["O", 0.1854, 0.3214, 0.6151], ["O", 0.5284, 0.2733, 0.6844], ["N", 0.2903, 0.5962, 0.9609], ["O", 0.5339, 0.0176, 0.7967], ["N", 0.4498, 0.6417, 0.8432], ["N", 0.6021, 0.6575, 0.6413], ["Si", 0.4079, 0.3131, 0.6836], ["Si", 0.5395, 0.1171, 0.6351], ["O", 0.5988, 0.2416, 0.6133], ["N", 0.1041, 0.3065, 0.962], ["N", 0.7131, 0.7722, 0.6926], ["O", 0.8201, 0.9475, 0.652], ["O", 0.823, 0.6359, 0.9602], ["Si", 0.2289, 0.0013, 0.6308], ["Si", 0.8047, 0.9254, 0.857], ["O", 0.3434, 0.3448, 0.7519], ["O", 0.7838, 0.8049, 0.879], ["O", 0.2378, 0.9203, 0.9634], ["O", 0.7075, 0.2687, 0.7822], ["Ca", 0.948, 0.333, 0.6485], ["Ca", 0.3571, 0.754, 0.7141], ["Si", 0.6404, 0.6087, 0.7072], ["O", 0.7837, 0.8578, 0.8275], ["O", 0.4212, 0.3744, 0.8421], ["Ca", 0.5586, 0.0674, 0.7479], ["O", 0.711, 0.4935, 0.6506], ["N", 0.8393, 0.3959, 0.6789], ["O", 0.3845, 0.6999, 0.6133], ["O", 0.5958, 0.4793, 0.6028], ["Ca", 0.3624, 0.8046, 0.7912], ["O", 0.7618, 0.5691, 0.7021], ["O", 0.6736, 0.8638, 0.9628], ["Si", 0.8778, 0.7182, 0.8736], ["Si", 0.1607, 0.009, 0.794], ["Si", 0.3616, 0.2184, 0.8288], ["O", 0.1496, 0.3148, 0.8816], ["Ca", 0.3576, 0.5427, 0.6518], ["O", 0.0431, 0.8578, 0.8721], ["Ca", 0.0607, 0.7206, 0.8191], ["Si", 0.9974, 0.6857, 0.6274], ["N", 0.5446, 0.8472, 0.6595], ["N", 0.9778, 0.0577, 0.8622], ["Si", 0.3739, 0.9571, 0.9447], ["N", 0.2643, 0.1873, 0.7994], ["O", 0.9799, 0.0312, 0.7024], ["O", 0.8571, 0.1579, 0.6139], ["O", 0.0329, 0.5875, 0.7805]]}, "definitions": "The barrier for holes is the channel's valence edge less the insulator's, and that for electrons is the insulator's conduction edge less the channel's. By our own rule, the glass's valence edge passes over one filled level for every 20 anions, which in oxides usually puts it 0.2 to 0.7 eV under the highest, and with nitrogen can put it further. Its conduction edge passes over up to as many empty levels that are spread over fewer than ten atoms.", "notes_on_the_results": {"why_null": "Most of this design's stacks have no gap, so charge can cross their interfaces and pin the line-up. The mean barriers are left null, as are those of each stack with no gap."}, "run_times": ["r²SCAN and HSE06 on the channel's crystal (4 atoms): 11 s on 16 vCPUs (Intel Xeon).", "melt, quench and vibrations of the glass with PET-MAD, 6 runs (119 atoms): 2,065 to 2,385 s each on 4 vCPUs (AMD EPYC).", "r²SCAN relaxation of the glass in the DFT code, 6 runs (119 atoms): 214 to 523 s each on 16 vCPUs (Intel Xeon).", "levels of the glass in the DFT code, once with HSE06 and twice with dielectric-dependent PBE0, 6 runs (119 atoms): 252 to 469 s each on 16 vCPUs (Intel Xeon).", "melt and quench of the insulator on the channel with PET-MAD, 10 runs (308 atoms): 1,116 to 2,116 s each on 16 vCPUs (AMD EPYC, Intel Xeon).", "r²SCAN relaxation of the stack in the DFT code, 10 runs (398 atoms): 508 to 1,209 s each on 16 vCPUs (Intel Xeon)."]}